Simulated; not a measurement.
{"formula": "Rb6CdF8", "space_group": "Fm-3m", "property": "band gap", "method": {"name": "HSE06, without phonons or spin–orbit coupling, but for the values that name the coupling", "program": "dft"}, "values": {"band_gap_eV": 6.47, "gap_type": "indirect", "valence_top_at": "X", "conduction_bottom_at": "Γ", "least_direct_gap_eV": 6.51, "least_direct_gap_at": "Γ", "band_gap_with_spin_orbit_eV": 6.47}, "structure": {"cell": {"a": 11.094}, "sites": [["Rb", "24d", 0, 0.25, 0.25], ["Cd", "4a", 0, 0, 0], ["F", "8c", 0.25, 0.25, 0.25], ["F", "24e", 0.2042, 0, 0]], "relaxed_in": "r²SCAN", "starting_structure": "a calculated one, made by putting other elements into a structure from the Materials Project or the Crystallography Open Database and relaxing it with the learned potential PET-OMat"}, "ground_state": {"method": "r²SCAN", "program": "dft", "energy_above_hull_meV_per_atom": 14, "band_gap_eV": 5.26, "magnetic_order": "none"}, "notes_on_the_results": {"notes": ["Spin–orbit coupling doesn't change the gap in r²SCAN on this structure, and so is taken not to change HSE06's."], "on_the_method": {"known_error": "In our tests on 19 halides to which it gave over 6 eV, HSE06 was 2 eV narrower than the measured gap on average."}}, "run_times": {"this_property": ["HSE06 single point with band energies (15 atoms, 16 k-points, bands at 2 k-points): 13 s on 16 vCPUs (Intel Xeon).", "r²SCAN+SOC single point with band energies (15 atoms, 3×3×3 k-mesh, with a search for the band edges over many further k-points): 8 s on 16 vCPUs (Intel Xeon).", "Together these used 5.6 vCPU-minutes.", "Of these, the runs added for a study of the band edges with spin–orbit coupling (methods run: r²SCAN+SOC) used 2.1 vCPU-minutes.", "A calculation may also rest on runs that weren't added for it."]}}